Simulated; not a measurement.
{"material": "amorphous B₀.₈P₀.₂O₁.₇ on monolayer WS₂", "family": "amorphous insulators on monolayer channels", "design": {"channel": "WS2", "host": "B", "guest": "P", "share": 0.2, "nitrogen": 0}, "what": "one periodic stack of amorphous B₀.₈P₀.₂O₁.₇ and monolayer WS₂, with two interfaces", "formula": "W12B40H8O89P10S24", "method": "A stack is periodic, with one perfect trigonal prismatic sheet of 12 formula units between the two faces of a film of the insulator. The film was melted and quenched alone by the learned potential PET-MAD, with every mass set to 25 u, and four hydrogens on each face, which extra anions balance (two H₂O in an oxide). Restraints kept it within 21 Å, the anions apart, and each hydrogen on an anion near its face. That potential, with D3's dispersion, laid the sheet on the film and set the stack's height. Then r²SCAN+rVV10 relaxed its atoms for up to about eight steps at Γ, and r²SCAN at one other k-point lined up the sheet and the film's middle by the potentials at their atoms. The insulator's edges are medians over 6 cells of the glass alone, which PET-MAD quenched and r²SCAN relaxed. They are from PBE0 with 1/ε∞ of exact exchange, in one snapshot of PET-MAD's zero-point and 300 K vibrations. The sheet is cut from the 2H crystal, as r²SCAN+rVV10 relaxes that. Its edges are the free sheet's in HSE06, each moved as spin–orbit coupling moves r²SCAN's. The code is our DFT code, but for the crystal, the spin–orbit shifts and the glass's ε∞, which are VASP's.", "check_against_measurements": {"summary": "This method failed its check, against 20 barriers for holes by photoemission on MoS₂ and WS₂ of one or more layers. A change of insulator was 1.31 eV off (root mean square), where 0.5 was allowed and predicting no change gives 1.28. The values were 1.0 eV off, and the worst, one each of TiO₂ and ZnO, 2.5 eV. Three changes of channel on silica were 0.95 eV off, against 0.57. Six conduction edges by internal photoemission were from 0.4 eV too low to 1.4 eV too high. These figures are from before hydrogen was tethered to the anions in the melt. The channel's gap, which the barrier for electrons subtracts, is unchecked, as are the density, the permittivity and the bonds.", "properties": {}}, "caveats": ["The barriers rest on the dipoles of the film's faces, which the potential and the assumed amount of hydrogen set, and the standard errors leave that out. The potential feels no long-range field, and nothing keeps a film unpolarised. So a stack's barriers are for the film's middle, between faces whose own can differ by 2 eV. An insulator that is grown on a sheet may meet it quite differently, and its screening of the sheet's gap isn't included.", "A stack has a gap if r²SCAN gives it over 0.3 eV at its one k-point. The others are averaged in, and the mean is unsound if they are the majority.", "By our own rule, a cell is partly crystallised if its cations' strongest Bragg peak is over half a perfect crystal's. Glassy ones have 0.15 to 0.4 of it, and some lie between.", "The hybrid's gaps of these glasses can miss those of real films by about 2 eV either way. Silica's is 9.9 eV against a measured 8.9 (Afanas'ev and Stesmans, 2000).", "The quick quench leaves defects in some films, such as molecules of water, or silicon with under four anions."], "this_stack": {"electron_barrier_ev": 4.73, "hole_barrier_ev": 3.178, "r2scan_gap_at_one_k_point_ev": 0.008}, "mean_of_all_stacks": {"electron_barrier_ev": 3.756, "hole_barrier_ev": 4.152, "percent_with_a_gap": 62.5}, "partly_crystallised": false, "strongest_bragg_peak_of_the_cations": 0.231, "closest_pair_across_without_hydrogen": {"atoms": "S–O", "angstrom": 3.02}, "hydrogens_on_no_anion": 0, "oxygens_with_two_or_more_hydrogens": 0, "quench_ps": 14.4, "structure_from_learned_potential": {"lattice_angstrom": [[10.97, 0.0, 0.0], [-5.485, 9.5, 0.0], [0.0, 0.0, 26.64]], "sites_fractional": [["W", 0.1573, 0.6633, 0.0621], ["S", 0.8252, 0.3314, 0.003], ["S", 0.8246, 0.3307, 0.1202], ["W", 0.3247, 0.9977, 0.0614], ["S", 0.9911, 0.6645, 0.0035], ["S", 0.9906, 0.6647, 0.1204], ["W", 0.1578, 0.1633, 0.0614], ["S", 0.8254, 0.8308, 0.0024], ["S", 0.8222, 0.8297, 0.1191], ["W", 0.3243, 0.4968, 0.0614], ["S", 0.9915, 0.1643, 0.0026], ["S", 0.9905, 0.1627, 0.12], ["W", 0.4908, 0.8305, 0.0616], ["S", 0.1562, 0.4957, 0.0039], ["S", 0.1584, 0.4966, 0.1202], ["W", 0.4911, 0.3306, 0.0614], ["S", 0.1578, 0.9967, 0.0026], ["S", 0.1586, 0.9977, 0.1199], ["W", 0.6574, 0.664, 0.0607], ["S", 0.3245, 0.3304, 0.0027], ["S", 0.3245, 0.3307, 0.1201], ["W", 0.8246, 0.997, 0.061], ["S", 0.4903, 0.6639, 0.0028], ["S", 0.4915, 0.6638, 0.12], ["W", 0.6582, 0.1647, 0.0615], ["S", 0.3236, 0.83, 0.0034], ["S", 0.3242, 0.8312, 0.1204], ["W", 0.8247, 0.4972, 0.0618], ["S", 0.4913, 0.1642, 0.0027], ["S", 0.4917, 0.1649, 0.1201], ["W", 0.9912, 0.8312, 0.0616], ["S", 0.6583, 0.497, 0.0029], ["S", 0.6577, 0.4986, 0.1198], ["W", 0.9907, 0.3299, 0.0619], ["S", 0.6576, 0.9975, 0.0028], ["S", 0.6587, 0.998, 0.1199], ["B", 0.5269, 0.6136, 0.4213], ["B", 0.4223, 0.6556, 0.6572], ["O", 0.2243, 0.0421, 0.2749], ["O", 0.8796, 0.4968, 0.8232], ["O", 0.4586, 0.9651, 0.4593], ["O", 0.805, 0.981, 0.5586], ["O", 0.1458, 0.9685, 0.3639], ["P", 0.2026, 0.6837, 0.6545], ["O", 0.658, 0.6142, 0.4242], ["O", 0.9328, 0.2996, 0.2695], ["B", 0.8542, 0.9609, 0.3199], ["O", 0.4312, 0.5557, 0.4614], ["O", 0.7587, 0.89, 0.3582], ["O", 0.9656, 0.8922, 0.7735], ["O", 0.0163, 0.7846, 0.428], ["O", 0.2738, 0.7715, 0.4215], ["O", 0.9094, 0.6645, 0.3476], ["O", 0.2661, 0.089, 0.8], ["O", 0.8965, 0.88, 0.2955], ["P", 0.8299, 0.7639, 0.7674], ["P", 0.799, 0.1371, 0.6522], ["O", 0.5333, 0.7928, 0.743], ["O", 0.6483, 0.0604, 0.6408], ["B", 0.5858, 0.2674, 0.4684], ["B", 0.9417, 0.4114, 0.7948], ["O", 0.134, 0.3232, 0.7008], ["O", 0.2272, 0.3988, 0.8639], ["O", 0.4188, 0.9284, 0.7582], ["O", 0.8574, 0.835, 0.608], ["O", 0.5264, 0.8605, 0.3358], ["O", 0.4796, 0.8329, 0.2503], ["O", 0.5173, 0.2331, 0.5137], ["B", 0.3969, 0.4851, 0.5049], ["O", 0.0472, 0.5817, 0.3989], ["P", 0.3231, 0.5166, 0.3457], ["B", 0.1737, 0.6594, 0.8962], ["O", 0.2836, 0.0288, 0.8827], ["O", 0.2731, 0.6164, 0.9054], ["B", 0.1797, 0.1626, 0.5478], ["O", 0.9345, 0.5027, 0.2975], ["O", 0.4575, 0.4998, 0.8914], ["B", 0.1655, 0.3881, 0.5538], ["O", 0.6893, 0.678, 0.9007], ["O", 0.1315, 0.5228, 0.6693], ["O", 0.6728, 0.0181, 0.4941], ["O", 0.6497, 0.2008, 0.4496], ["O", 0.8662, 0.9051, 0.8752], ["O", 0.2521, 0.9736, 0.443], ["O", 0.3468, 0.522, 0.6763], ["B", 0.5763, 0.3073, 0.237], ["B", 0.1222, 0.9386, 0.4204], ["O", 0.4469, 0.2482, 0.2533], ["P", 0.7613, 0.6812, 0.5809], ["O", 0.5812, 0.3722, 0.4406], ["O", 0.9717, 0.8924, 0.2111], ["O", 0.6436, 0.2351, 0.7378], ["O", 0.2394, 0.7557, 0.7077], ["O", 0.8349, 0.1749, 0.71], ["B", 0.8452, 0.5417, 0.5804], ["P", 0.2358, 0.955, 0.3241], ["O", 0.0601, 0.1869, 0.2432], ["B", 0.8847, 0.5442, 0.7744], ["B", 0.9633, 0.4334, 0.2602], ["B", 0.844, 0.9516, 0.6045], ["O", 0.9004, 0.275, 0.6259], ["B", 0.6787, 0.5061, 0.4317], ["O", 0.9246, 0.0931, 0.4795], ["O", 0.288, 0.4828, 0.5311], ["O", 0.2403, 0.9675, 0.724], ["O", 0.3561, 0.7198, 0.6353], ["O", 0.3467, 0.262, 0.8649], ["O", 0.2323, 0.7962, 0.8842], ["O", 0.9456, 0.4833, 0.748], ["B", 0.6042, 0.0552, 0.4532], ["B", 0.3652, 0.1368, 0.2838], ["O", 0.8199, 0.5328, 0.429], ["O", 0.2423, 0.5628, 0.3824], ["B", 0.1466, 0.371, 0.8175], ["B", 0.9273, 0.3484, 0.5773], ["O", 0.1032, 0.0849, 0.8629], ["B", 0.3468, 0.3778, 0.8729], ["O", 0.8572, 0.2333, 0.5369], ["B", 0.6139, 0.7638, 0.7109], ["B", 0.5975, 0.5373, 0.8884], ["P", 0.6261, 0.885, 0.3814], ["O", 0.3707, 0.6295, 0.3008], ["O", 0.6615, 0.0245, 0.7728], ["O", 0.5659, 0.7225, 0.6631], ["O", 0.0389, 0.5595, 0.9034], ["O", 0.8366, 0.6285, 0.755], ["O", 0.1924, 0.151, 0.7233], ["P", 0.816, 0.0888, 0.5184], ["P", 0.7361, 0.1829, 0.7534], ["O", 0.6961, 0.3674, 0.2207], ["B", 0.1942, 0.6467, 0.401], ["B", 0.9672, 0.1981, 0.2749], ["O", 0.8627, 0.4333, 0.5742], ["B", 0.2024, 0.4541, 0.6822], ["O", 0.0449, 0.8457, 0.8758], ["O", 0.4667, 0.4181, 0.5222], ["O", 0.8663, 0.0354, 0.6451], ["B", 0.2481, 0.1175, 0.8514], ["O", 0.1223, 0.7194, 0.6204], ["O", 0.3998, 0.0869, 0.3257], ["B", 0.3284, 0.9067, 0.4417], ["O", 0.6366, 0.4445, 0.8754], ["O", 0.2361, 0.3755, 0.3247], ["B", 0.2315, 0.0696, 0.7519], ["O", 0.3127, 0.1889, 0.5558], ["O", 0.0753, 0.4391, 0.8149], ["O", 0.7718, 0.5683, 0.619], ["O", 0.8456, 0.2608, 0.7955], ["B", 0.3005, 0.8886, 0.7297], ["O", 0.0882, 0.0417, 0.5224], ["O", 0.5628, 0.766, 0.4184], ["B", 0.9289, 0.6224, 0.3005], ["O", 0.0522, 0.0128, 0.4347], ["B", 0.9337, 0.8268, 0.2563], ["B", 0.4328, 0.2821, 0.5309], ["O", 0.0217, 0.4984, 0.2159], ["O", 0.7312, 0.722, 0.8153], ["O", 0.6586, 0.0233, 0.4041], ["O", 0.1731, 0.2927, 0.7859], ["B", 0.456, 0.7716, 0.2963], ["O", 0.9343, 0.701, 0.2597], ["O", 0.0742, 0.4298, 0.5671], ["O", 0.8913, 0.0958, 0.3105], ["B", 0.0225, 0.0457, 0.4794], ["B", 0.0078, 0.9499, 0.869], ["O", 0.8661, 0.6484, 0.5453], ["B", 0.7666, 0.7719, 0.8645], ["O", 0.2193, 0.8163, 0.3135], ["O", 0.1301, 0.2492, 0.5617], ["B", 0.5341, 0.9143, 0.7567], ["O", 0.4592, 0.5448, 0.3722], ["B", 0.1869, 0.8927, 0.8806], ["B", 0.1661, 0.2532, 0.7363], ["O", 0.7366, 0.7676, 0.7238], ["P", 0.9494, 0.645, 0.4019], ["H", 0.9813, 0.9852, 0.2118], ["H", 0.0237, 0.5872, 0.2133], ["H", 0.4235, 0.7665, 0.2247], ["H", 0.1146, 0.1529, 0.2607], ["H", 0.3684, 0.6902, 0.8999], ["H", 0.241, 0.4889, 0.8825], ["H", 0.9728, 0.5568, 0.8777], ["H", 0.7305, 0.474, 0.8622]]}, "structure_after_r2scan": {"lattice_angstrom": [[10.97, 0.0, 0.0], [-5.485, 9.5, 0.0], [0.0, 0.0, 26.64]], "sites_fractional": [["W", 0.1231, 0.6687, 0.0606], ["S", 0.7904, 0.3374, 0.0018], ["S", 0.79, 0.3369, 0.1197], ["W", 0.2914, 0.0058, 0.0605], ["S", 0.9569, 0.6716, 0.0023], ["S", 0.9578, 0.671, 0.1198], ["W", 0.124, 0.1689, 0.0607], ["S", 0.7907, 0.8376, 0.0018], ["S", 0.7892, 0.8371, 0.1195], ["W", 0.2916, 0.5041, 0.0605], ["S", 0.9578, 0.1705, 0.0019], ["S", 0.9575, 0.1701, 0.1195], ["W", 0.4559, 0.8369, 0.0606], ["S", 0.1228, 0.5016, 0.0024], ["S", 0.1245, 0.5032, 0.1193], ["W", 0.4562, 0.3367, 0.0605], ["S", 0.1229, 0.0028, 0.0016], ["S", 0.124, 0.0033, 0.1198], ["W", 0.6244, 0.6697, 0.0606], ["S", 0.29, 0.3362, 0.0016], ["S", 0.2907, 0.3367, 0.1194], ["W", 0.7913, 0.0047, 0.0606], ["S", 0.4581, 0.6708, 0.002], ["S", 0.4574, 0.6704, 0.1194], ["W", 0.6235, 0.1701, 0.0605], ["S", 0.2897, 0.8374, 0.002], ["S", 0.2896, 0.8376, 0.1192], ["W", 0.7921, 0.5048, 0.0609], ["S", 0.4575, 0.1709, 0.0013], ["S", 0.4574, 0.171, 0.1196], ["W", 0.9556, 0.8374, 0.0611], ["S", 0.6243, 0.5032, 0.0022], ["S", 0.6236, 0.5032, 0.1195], ["W", 0.9556, 0.3366, 0.061], ["S", 0.6235, 0.0037, 0.0019], ["S", 0.6234, 0.0039, 0.1193], ["B", 0.5236, 0.5863, 0.431], ["B", 0.4263, 0.6935, 0.6514], ["O", 0.2116, 0.9731, 0.2773], ["O", 0.8961, 0.5353, 0.8166], ["O", 0.4688, 0.9411, 0.4714], ["O", 0.8379, 0.9884, 0.5567], ["O", 0.159, 0.9275, 0.3692], ["P", 0.2003, 0.7022, 0.6343], ["O", 0.6587, 0.595, 0.4332], ["O", 0.9449, 0.2768, 0.2804], ["B", 0.8573, 0.9348, 0.3309], ["O", 0.4391, 0.5396, 0.4753], ["O", 0.7524, 0.8578, 0.3659], ["O", 0.948, 0.9355, 0.7603], ["O", 0.0266, 0.7704, 0.4393], ["O", 0.2887, 0.7588, 0.4251], ["O", 0.9136, 0.637, 0.3608], ["O", 0.2732, 0.1185, 0.7858], ["O", 0.9121, 0.8612, 0.3085], ["P", 0.8366, 0.7883, 0.7582], ["P", 0.8165, 0.1534, 0.6501], ["O", 0.5809, 0.857, 0.7379], ["O", 0.6659, 0.0743, 0.6383], ["B", 0.5913, 0.246, 0.4713], ["B", 0.9601, 0.4492, 0.7921], ["O", 0.1392, 0.3718, 0.7021], ["O", 0.2335, 0.4101, 0.8627], ["O", 0.4195, 0.9488, 0.7302], ["O", 0.9009, 0.8591, 0.6119], ["O", 0.5224, 0.8157, 0.3357], ["O", 0.439, 0.7606, 0.2544], ["O", 0.5339, 0.2168, 0.5186], ["B", 0.4286, 0.4762, 0.5191], ["O", 0.0532, 0.5624, 0.4155], ["P", 0.3095, 0.4719, 0.3603], ["B", 0.1854, 0.6777, 0.8902], ["O", 0.3007, 0.0379, 0.8631], ["O", 0.277, 0.6294, 0.9055], ["B", 0.201, 0.1597, 0.5508], ["O", 0.9304, 0.4706, 0.3101], ["O", 0.4638, 0.506, 0.8899], ["B", 0.1891, 0.376, 0.5618], ["O", 0.6965, 0.6855, 0.8932], ["O", 0.1304, 0.5508, 0.6579], ["O", 0.7068, 0.0134, 0.4896], ["O", 0.6459, 0.1745, 0.4492], ["O", 0.8821, 0.9087, 0.8691], ["O", 0.2679, 0.958, 0.4496], ["O", 0.3525, 0.5794, 0.6822], ["B", 0.5636, 0.2739, 0.245], ["B", 0.1383, 0.9197, 0.4255], ["O", 0.4306, 0.1786, 0.2509], ["P", 0.8273, 0.7016, 0.5927], ["O", 0.5859, 0.3518, 0.4443], ["O", 0.9273, 0.8396, 0.2203], ["O", 0.6937, 0.306, 0.7185], ["O", 0.224, 0.7975, 0.6805], ["O", 0.8482, 0.1886, 0.7076], ["B", 0.922, 0.5781, 0.5803], ["P", 0.2326, 0.8971, 0.3276], ["O", 0.0606, 0.1534, 0.2542], ["B", 0.9225, 0.591, 0.7684], ["B", 0.9586, 0.4036, 0.2712], ["B", 0.8739, 0.9711, 0.6039], ["O", 0.9153, 0.2911, 0.6233], ["B", 0.6825, 0.4886, 0.4408], ["O", 0.9654, 0.1086, 0.4791], ["O", 0.3285, 0.4653, 0.5529], ["O", 0.2447, 0.009, 0.7069], ["O", 0.3556, 0.7374, 0.6197], ["O", 0.3537, 0.274, 0.8567], ["O", 0.249, 0.8035, 0.8665], ["O", 0.9919, 0.5321, 0.746], ["B", 0.6079, 0.0316, 0.4553], ["B", 0.3543, 0.0681, 0.2819], ["O", 0.8257, 0.5214, 0.4445], ["O", 0.2412, 0.535, 0.3956], ["B", 0.1485, 0.3883, 0.8176], ["B", 0.9536, 0.3564, 0.5731], ["O", 0.1149, 0.0933, 0.8542], ["B", 0.3536, 0.3876, 0.869], ["O", 0.8762, 0.2358, 0.535], ["B", 0.6249, 0.7949, 0.7039], ["B", 0.6038, 0.5443, 0.8833], ["P", 0.6137, 0.8486, 0.3844], ["O", 0.3557, 0.5733, 0.312], ["O", 0.6446, 0.0818, 0.766], ["O", 0.5701, 0.7644, 0.6562], ["O", 0.0495, 0.5961, 0.9036], ["O", 0.8873, 0.6826, 0.7455], ["O", 0.1964, 0.1929, 0.7137], ["P", 0.8476, 0.0957, 0.5149], ["P", 0.7538, 0.2305, 0.7439], ["O", 0.6834, 0.3648, 0.2355], ["B", 0.2003, 0.6267, 0.4118], ["B", 0.9728, 0.1712, 0.2867], ["O", 0.9058, 0.4566, 0.566], ["B", 0.207, 0.499, 0.6814], ["O", 0.0618, 0.8537, 0.8566], ["O", 0.5147, 0.4211, 0.5312], ["O", 0.8851, 0.052, 0.6437], ["B", 0.2586, 0.1321, 0.8394], ["O", 0.1136, 0.7094, 0.5933], ["O", 0.3978, 0.0236, 0.3233], ["B", 0.3413, 0.8885, 0.4499], ["O", 0.6429, 0.452, 0.8688], ["O", 0.2155, 0.3271, 0.344], ["B", 0.2363, 0.1062, 0.7379], ["O", 0.3358, 0.1971, 0.5612], ["O", 0.081, 0.4604, 0.8188], ["O", 0.8671, 0.6087, 0.627], ["O", 0.8561, 0.2999, 0.7883], ["B", 0.3007, 0.9249, 0.706], ["O", 0.1216, 0.0441, 0.5211], ["O", 0.5497, 0.7339, 0.4231], ["B", 0.9282, 0.5924, 0.3133], ["O", 0.0734, 0.0031, 0.4346], ["B", 0.9219, 0.7908, 0.268], ["B", 0.4624, 0.2788, 0.5377], ["O", 0.9984, 0.4648, 0.2248], ["O", 0.7466, 0.7295, 0.808], ["O", 0.6344, 0.9867, 0.4034], ["O", 0.1659, 0.3079, 0.7839], ["B", 0.4351, 0.7134, 0.3019], ["O", 0.9301, 0.6697, 0.2725], ["O", 0.1014, 0.4274, 0.5654], ["O", 0.8943, 0.0702, 0.3226], ["B", 0.0542, 0.0486, 0.4785], ["B", 0.0215, 0.9568, 0.8579], ["O", 0.8955, 0.6701, 0.5459], ["B", 0.7788, 0.7775, 0.8574], ["O", 0.207, 0.7537, 0.32], ["O", 0.1358, 0.2324, 0.5664], ["B", 0.5448, 0.9612, 0.7415], ["O", 0.4465, 0.5004, 0.3864], ["B", 0.2044, 0.901, 0.8616], ["B", 0.167, 0.2888, 0.7329], ["O", 0.7205, 0.7525, 0.7165], ["P", 0.9566, 0.627, 0.4156], ["H", 0.9383, 0.9327, 0.2217], ["H", 0.9908, 0.5487, 0.224], ["H", 0.369, 0.6866, 0.2338], ["H", 0.1037, 0.1037, 0.2692], ["H", 0.3733, 0.6961, 0.8969], ["H", 0.2464, 0.4964, 0.883], ["H", 0.9856, 0.602, 0.8793], ["H", 0.7363, 0.4872, 0.8543]]}, "definitions": "The barrier for holes is the channel's valence edge less the insulator's, and that for electrons is the insulator's conduction edge less the channel's. By our own rule, the glass's valence edge passes over one filled level for every 20 anions, which in oxides usually puts it 0.2 to 0.7 eV under the highest, and with nitrogen can put it further. Its conduction edge passes over up to as many empty levels that are spread over fewer than ten atoms.", "run_times": ["r²SCAN and HSE06 on the channel in our DFT code, 2 runs (3 to 12 atoms): 22 to 28 s each on 16 vCPUs (AMD EPYC, Intel Xeon).", "melt, quench and vibrations of the glass with PET-MAD, 6 runs (124 atoms): 1,064 to 1,942 s each on 4 vCPUs (Intel Xeon).", "r²SCAN relaxation of the glass in our DFT code, 6 runs (124 atoms): 402 to 714 s each on 16 vCPUs (AMD EPYC).", "levels of the glass in our DFT code, once with HSE06 and twice with dielectric-dependent PBE0, 6 runs (124 atoms): 261 to 465 s each on 16 vCPUs (AMD EPYC, Intel Xeon).", "melt and quench of the film with PET-MAD, 16 runs (147 atoms): 931 to 3,254 s each on 4 vCPUs (AMD EPYC, Intel Xeon).", "relaxation of the sheet on the film with PET-MAD and D3, 16 runs (183 atoms): 341 to 824 s each on 4 vCPUs (AMD EPYC, Intel Xeon).", "r²SCAN+rVV10 relaxation of the stack in our DFT code, 16 runs (183 atoms): 63 to 159 s each on 16 vCPUs (AMD EPYC)."]}